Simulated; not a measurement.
{"formula": "MnGaF5", "space_group": "C2/c", "property": "dielectric response", "method": {"name": "r²SCAN+U (U = 1.7 eV on Mn) finite displacements for the vibrations and the Born charges, by forces and Berry phases, and HSE06 perturbation theory for the electronic permittivity, at 0 K, in its magnetic order", "program": "dft", "known_error": "In our tests of this method on magnetic insulators in which HSE06 gave a value, most of them with a U, the electronic permittivity was typically 5% from the measured one (12 crystals, whose mean errors reached 10%), and the static one typically 7% (15, many measured at room temperature, whose mean errors reached 21%)."}, "notes": ["Perturbation theory here doesn't take r²SCAN with spin, so the electronic permittivity is HSE06's, on the same structure.", "The indices and the reflectance, at normal incidence, hold well below the gap and above the vibrations, and the polarisability is by Clausius and Mossotti's relation. A single permittivity is a mean over directions, and the single index and the reflectance follow from the mean electronic permittivity. The principal indices are listed lowest first, and the birefringence is their spread.", "Tensors have x along a and y in the plane of a and b, and a Born tensor is that of the atom at its site's listed position, with a row for each direction of the field. An element's sites are numbered in the structure's order.", "The listed frequencies are harmonic, at Γ and transverse, with each degenerate set given once. Stability away from Γ wasn't calculated.", "The remaining notes are on the crystal's structure and ground state.", "In our tests on five chlorides and bromides, the gap in r²SCAN with a U was up to 1.5 eV too narrow. We have tested no fluoride, whose gap may be several eV too narrow.", "r²SCAN+U can choose the wrong magnetic order, or give one to a crystal that really has none."], "caution": "The crystal's structure or ground state is in some doubt; see the notes after the results.", "structure": {"cell": {"a": 8.595, "b": 6.227, "c": 7.412, "beta": 115.75}, "sites": [["Mn", "4e", 0, 0.4628, 0.25], ["Ga", "4a", 0, 0, 0], ["F", "4e", 0, 0.086, 0.25], ["F", "8f", 0.0209, 0.2972, 0.9688], ["F", "8f", 0.2374, 0.0337, 0.6266]], "relaxed_in": "r²SCAN+U (U = 1.7 eV on Mn)", "starting_structure": "a calculated one from the Alexandria database"}, "values": {"static_permittivity": 8.42, "electronic_permittivity": 2.17, "ionic_permittivity": 6.26, "refractive_index": 1.47, "principal_refractive_indices": [1.466, 1.472, 1.477], "birefringence": 0.012, "reflectance_below_the_gap": 0.036, "electronic_polarisability_Å3_per_formula_unit": 5.97, "static_permittivity_tensor": [[6.38, 0, -2.59], [0, 8.8, 0], [-2.59, 0, 10.1]], "electronic_permittivity_tensor": [[2.18, 0, 0.01], [0, 2.17, 0], [0.01, 0, 2.15]], "born_charges_e": [{"site": "Mn", "mean": 2.42, "tensor": [[2.5, 0, 0.03], [0, 2.36, 0], [0.05, 0, 2.4]]}, {"site": "Ga", "mean": 3.15, "tensor": [[3.13, -0.16, 0.03], [-0.06, 3.18, 0.15], [0, 0.13, 3.13]]}, {"site": "F1", "mean": -1.17, "tensor": [[-0.87, 0, 0.43], [0, -1.07, 0], [0.44, 0, -1.56]]}, {"site": "F2", "mean": -1.12, "tensor": [[-0.78, -0.11, 0.19], [-0.07, -1.51, 0.14], [0.2, 0.17, -1.08]]}, {"site": "F3", "mean": -1.08, "tensor": [[-1.6, -0.08, -0.44], [-0.05, -0.72, -0.02], [-0.44, -0.03, -0.91]]}], "infrared_active_frequencies_cm-1": [100, 116, 135, 152, 166, 170, 187, 213, 217, 233, 247, 263, 264, 298, 323, 374, 472, 493, 545, 579, 593], "permittivity_that_each_adds": [1.12, 0.57, 0.0, 1.78, 0.0, 0.07, 0.51, 0.08, 0.54, 0.55, 0.02, 0.0, 0.28, 0.07, 0.0, 0.07, 0.11, 0.18, 0.05, 0.25, 0.02], "other_optical_frequencies_cm-1": [38, 55, 82, 144, 158, 164, 176, 228, 242, 258, 270, 284, 311, 427, 436, 466, 595, 633], "highest_polar_longitudinal_frequency_cm-1": 685}, "ground_state": {"method": "r²SCAN+U", "program": "dft", "energy_above_hull_meV_per_atom": 10, "magnetic_order": "antiferromagnetic"}, "notes_on_the_results": {"notes": ["Of the 6.26 that the ions add to the mean permittivity, 1.78 comes from the vibration at 152 cm⁻¹ (kinetic energy 56% F and 42% Mn), 1.12 from that at 100 cm⁻¹ (55% F, 26% Mn and 19% Ga) and 0.57 from that at 116 cm⁻¹ (47% F, 38% Mn and 15% Ga). The polar vibrations' mean frequency, weighted by what each adds and taken over inverse squares, is 149 cm⁻¹.", "The lowest optical vibration's kinetic energy is 99% F, and the highest one's 97% F.", "The structure's symmetry forbids piezoelectricity.", "For comparison, the crystal was relaxed again and calculated wholly in PBEsol, with a U of 3.9 eV on Mn. Its volume there is 1.1% larger. Its gap on the k-mesh is then 3.54 eV. That gives a mean electronic permittivity of 2.37 and a static one of 9.40, with the lowest vibration at 39 cm⁻¹. That relaxation, and any run in PBEsol with phonons or Berry phases, count in this record's times, but not in its values.", "The remaining notes are on the crystal's structure and ground state.", "Only estimates put some other structures of this formula higher, so one may still be lower. They rest on stored DFT results in the DFT code's r²SCAN+U+rVV10, shifted by a fit to the scale of the DFT code's r²SCAN+U. Only the shift depends on structures that a learned potential relaxed."]}, "run_times": {"this_property": ["r²SCAN+U finite-difference Γ-point phonons with their ground state (14 atoms, 63 k-points, spin-polarised): 3.6 min on 16 vCPUs (AMD EPYC).", "r²SCAN+U single point with Berry-phase polarisation (14 atoms, 75 k-points, spin-polarised): 19 s on 4 vCPUs (AMD EPYC).", "r²SCAN+U single point with Berry-phase polarisation, 21 runs (14 atoms, 75 k-points, spin-polarised): 10 to 14 s each on 16 vCPUs, summing to 4.2 min.", "HSE06 single point (14 atoms, 16 k-points, spin-polarised): 18 s on 16 vCPUs (AMD EPYC).", "HSE06 DFPT permittivity and Born charges with their ground state (14 atoms, 16 k-points, further k-points of its own for the field's response, spin-polarised): 2.7 min on 16 vCPUs (AMD EPYC).", "PBEsol+U single point (14 atoms, 63 k-points, spin-polarised): 15 s on 4 vCPUs (AMD EPYC).", "PBEsol+U single point (14 atoms, 245 k-points, spin-polarised): 14 s on 16 vCPUs (AMD EPYC).", "PBEsol+U relaxation (14 atoms, 63 k-points, spin-polarised, 6 steps): 14 s on 16 vCPUs (AMD EPYC).", "PBEsol+U single point with band energies, 2 runs (14 atoms, 245 k-points, spin-polarised): 16 s (bands at 20 k-points) and 20 s (bands at 106 k-points) on 16 vCPUs (AMD EPYC).", "PBEsol+U DFPT Γ-point phonons, permittivity and Born charges with their ground state (14 atoms, 63 k-points, further k-points of its own for the field's response, spin-polarised): 75 s on 16 vCPUs (AMD EPYC).", "Together these used 3.5 vCPU-hours."]}}